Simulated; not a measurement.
{"step": "cyclo[CH(CH2CH3)CH2CH2CH2CH2CH2]* → cyclo[C(CH2CH3)CH2CH2CH2CH2CH2]* + H*", "face": "Mo(321)", "about": "Part of a network of reactions for the thermal atomic layer deposition of Mo on itself. The slab was cut from the crystal at rev-vdW-DF2's lattice (a = 3.149 Å), and is 8.2 Å thick, with its lowest 45% of atoms held. It has narrow (110) terraces, between close-packed steps. In rev-vdW-DF2's tests of this slab with Cl, CO and an adatom, a finer k-mesh than the energies' moved an energy of adsorption by up to 0.02 eV (0.9%), a wider cell (where the site was the same) by 0.010 eV (0.5%), and more held layers by 0.007 eV (0.4%), where the percentages are of those energies' mean size.", "method": "Plane-wave PAW DFT in our DFT code. rev-vdW-DF2 made the structures and vibrations, from starts that learned potentials proposed, and r²SCAN+rVV10, optB88-vdW and RPBE are single points on those structures. optB88-vdW is close kin to rev-vdW-DF2, so their agreement shows little, and RPBE has no dispersion, so it binds large fragments too weakly. A star marks what is adsorbed. Each fragment is alone in its cell on a clean face, where a film that grows is crowded and rough. Energies are electronic, with no zero-point energy unless they say so. The slab is Mo66, with its lowest 30 atoms held, in a cell of 1.11 nm² by 27.5 Å, with a dipole correction. Its k-mesh is 2×2 shifted for structures and 3×3 for energies, which are extrapolated from a Gaussian smearing of 0.2 eV. Each energy had a search for lower electronic states. rev-vdW-DF2's also tested for a magnet, and the other methods have spin only where it found one. Wavenumbers are with the slab held still, so by the reduced mass the stretch of a bond to one of its atoms is too low, by up to about half where that atom is much the lighter. Reactants and products are each at their lowest found, and apart, from runs that aren't among those timed here. Free molecules and solids were relaxed in rev-vdW-DF2 too, in cells and meshes of their own, and each method has one cutoff for them and the slab. Atoms count as bonded within 1.22 times the sum of their covalent radii plus 0.1 Å, and hollows of different stacking aren't told apart.", "search": "The learned potential PET-MAD began 18 scans and 40 guesses with the bonds half made, and refined the lowest, which it also tried at 24 other places. Another learned potential climbed from 32 copies of the lowest tops. DFT tried 4 of the lowest paths, and a lower one may exist. Moves between sites and conformers are taken to be faster than the step. One calculator jumped between all these structures, which is the likely cause of any warning on its trajectory's energy.", "known_errors": ["Against 15 barriers of small molecules on Ru, Rh, Ir and NiAl, derived from measurements (three are those of functionals that match molecular beams, one of them RPBE), the mean absolute error was 0.41 eV (46% of the mean size) in rev-vdW-DF2, 0.50 (55%) in r²SCAN+rVV10, 0.35 (39%) in optB88-vdW and 0.16 (18%) in RPBE. On average rev-vdW-DF2 put the 7 from the gas 0.56 eV (77%) too low, the 5 splittings on the surface 0.29 eV (31%) too low and the 3 recombinations 0.28 eV (22%) too high. In rev-vdW-DF2, 29 differences between them of over 0.2 eV (0.87 on average) were 58% off, and 86% had the right sign. So rev-vdW-DF2 missed our pass mark (0.2 eV and 25%, with differences under 50% off and 85% right in sign). RPBE met it. Trends between faces are barely tested. No measured case had a halogen, a precursor or a large ligand, or was on Mo or a silicide.", "A random 162 steps were searched again on PET-MAD alone, about three times as hard and from another seed. In rev-vdW-DF2 its top was over 0.1 eV lower (about 14% of a typical barrier) in 24, and that much higher in 11. Only 10 of the lower ones were converged saddles that lead to the products, and those were at most 0.5 eV lower.", "As a test of the program alone, VASP made r²SCAN+rVV10 single points on the same structures for 1099 steps of smaller fragments without spin. Its barriers differed from our DFT code's by a mean 0.004 eV (0.6% of their mean size), and by at most 0.03."], "outcome": "The top is a saddle that was converged on DFT's forces, with a negative curvature along its mode. DFT relaxations from its two sides gave the structures before and after it. Those could stop at 0.05 eV/Å, so either may be a shelf and no true minimum.", "top_above_the_reactants_eV": {"rev-vdW-DF2": 0.75, "r²SCAN+rVV10": 0.79, "optB88-vdW": 0.87, "RPBE": 0.96, "range": "0.21 eV, 25% of their mean size (0.12 eV without RPBE)"}, "top_above_the_free_molecule_eV": {"rev-vdW-DF2": -0.2, "r²SCAN+rVV10": -0.4, "optB88-vdW": -0.15, "RPBE": 1.29, "range": "1.69 eV, 331% of their mean size (0.25 eV without RPBE)", "signs": "differ, but only by RPBE's"}, "reaction_energy_eV": {"rev-vdW-DF2": -0.47, "r²SCAN+rVV10": -0.6, "optB88-vdW": -0.37, "RPBE": -0.27, "range": "0.33 eV, 77% of their mean size (0.23 eV without RPBE)", "signs": "agree"}, "rates": {"about": "By transition-state theory, at kT/h over the highest in free energy of the top and the two sides, with no tunnelling, diffusion or count of equivalent paths. Where two fragments meet, a constant is per site, and is to be multiplied by both coverages. The adsorbate's atoms vibrate harmonically on a rigid slab, with imaginary modes and those under 50 cm⁻¹ raised to that, which understates the entropy of what is loosely bound.", "°C": [200, 300, 400], "forward": {"rev-vdW-DF2_zero_point_change_to_the_top_eV": -0.18, "rev-vdW-DF2_prefactor_over_the_top_at_300_°C_per_s": "2.6e+12", "log10_rate_constant_per_s": {"rev-vdW-DF2": [6.2, 7.4, 8.2], "r²SCAN+rVV10": [5.8, 7.0, 7.9], "optB88-vdW": [4.9, 6.3, 7.2], "RPBE": [4.0, 5.5, 6.6], "range": [2.2, 1.9, 1.6], "range_without_RPBE": [1.3, 1.1, 1.0]}}, "backward": {"rev-vdW-DF2_zero_point_change_to_the_top_eV": 0.01, "rev-vdW-DF2_prefactor_over_the_top_at_300_°C_per_s": "9.6e+12", "log10_rate_constant_per_s": {"rev-vdW-DF2": [-0.2, 2.2, 3.8], "r²SCAN+rVV10": [-2.0, 0.7, 2.5], "optB88-vdW": [-0.3, 2.0, 3.7], "RPBE": [-0.3, 2.1, 3.7], "range": [1.8, 1.5, 1.3], "range_without_RPBE": [1.8, 1.5, 1.3]}}, "from_the_gas": {"about": "Of an ideal gas that is trapped at every collision, and then either leaves or takes this step, on 15 sites a nm².", "collisions_per_site_and_s_at_10_Pa": [7600.0, 6900.0, 6400.0], "log10_chance_per_collision": {"rev-vdW-DF2": [-1.1, -1.6, -2.0], "r²SCAN+rVV10": [0.0, -0.2, -0.6], "optB88-vdW": [-1.6, -2.0, -2.3], "RPBE": [-16.9, -14.7, -13.1], "range": [16.9, 14.5, 12.5], "range_without_RPBE": [1.6, 1.8, 1.7]}}}, "in_rev-vdW-DF2": {"apart": {"cyclo[CH(CH2CH3)CH2CH2CH2CH2CH2]*": "C to 1 Mo; H to 1 Mo", "cyclo[C(CH2CH3)CH2CH2CH2CH2CH2]*": "C to 1 Mo (×3); H to 1 Mo (×2); C to 2 Mo", "H*": "H to 2 Mo"}, "along_the_path": {"before": {"eV_against_the_top_on_the_structures_mesh": -0.4, "parting_C8–H9_Å": 1.13, "bonded": "H to 1 Mo"}, "top": {"eV_against_the_top_on_the_structures_mesh": 0.0, "parting_C8–H9_Å": 1.48, "bonded": "C to 1 Mo (×3); H to 1 Mo (×2)"}, "after": {"eV_against_the_top_on_the_structures_mesh": -0.88, "parting_C8–H9_Å": 3.51, "bonded": "C to 1 Mo (×2); H to 1 Mo; C to 2 Mo; H to 3 Mo"}}, "at_the_top": {"bonds_to_the_slab_Å": {"C5–Mo(s)": [2.48], "H7–Mo(s)": [1.95], "C8–Mo(s)": [2.38], "H9–Mo(s)": [1.81], "C10–Mo(s)": [2.64]}, "own_bonds_Å": {"C1–C5": 1.53, "C5–H7": 1.2, "C5–C8": 1.52, "C8–C10": 1.52, "C10–C13": 1.54, "C13–C16": 1.53, "C16–C19": 1.53, "C8–C22": 1.53, "C19–C22": 1.53}, "bader_charge_e": -0.34, "bader_charges_e": {"C1": 0.03, "C5": -0.05, "C8": -0.14, "C10": -0.04, "C13": 0.05, "C16": 0.05, "C19": 0.05, "C22": 0.03}, "work_function_eV": {"clean": 4.45, "with_it": 3.51}, "d_band_centre_of_the_bonded_atoms_when_clean_eV": -0.15, "largest_move_of_a_slab_atom_Å": 0.17, "wavenumbers_cm-1": "866i 39 45 57 87 115 142 183 192 222 301 323 342 388 432 475 495 633 687 706 716 787 828 857 900 912 931 983 1008 1020 1031 1059 1076 1079 1121 1136 1151 1183 1224 1257 1264 1276 1294 1309 1313 1329 1331 1358 1411 1426 1432 1435 1437 1447 1461 1593 1686 1944 2638 2749 2807 2899 2910 2926 2935 2940 2956 2965 2966 2970 3009 3011", "structure_Å": "C1 0.00 0.00 3.37; H2 -1.08 -0.03 3.60; H3 0.22 -0.89 2.76; H4 0.56 -0.07 4.32; C5 0.33 1.30 2.63; H6 0.03 2.17 3.24; H7 -0.53 1.40 1.82; C8 1.75 1.53 2.11; H9 2.02 1.84 0.68; C10 2.75 0.41 2.33; H11 3.55 0.50 1.55; H12 2.26 -0.60 2.25; C13 3.48 0.43 3.69; H14 2.79 0.13 4.49; H15 4.29 -0.32 3.66; C16 4.04 1.82 4.00; H17 4.82 2.08 3.26; H18 4.52 1.82 4.99; C19 2.93 2.87 3.92; H20 3.32 3.87 4.17; H21 2.15 2.64 4.68; C22 2.32 2.89 2.52; H23 1.54 3.66 2.41; H24 3.13 3.17 1.81; Mo(s) 0.45 1.10 0.16; Mo(s) 2.57 -0.88 0.04"}}, "notes": ["In RPBE the reactant lies above the free molecule at this structure, so that method's rates here mean little.", "No barrier was sought between the gas and its adsorbed state."], "run_times": ["a search for a fragment's poses with the learned potential PET-MAD (90 atoms): 492 s on 16 vCPUs (AMD EPYC).", "a search for a step's saddles with the learned potential PET-MAD (90 atoms): 961 s on 16 vCPUs (AMD EPYC).", "rev-vdW-DF2 search for a saddle and its ends in our DFT code, with the learned potential PET-MAD choosing the steps, 2 runs (90 atoms): 1,022 to 1,621 s each on 16 vCPUs (Intel Xeon).", "rev-vdW-DF2 relaxation of a slab in our DFT code (66 atoms): 29 s on 16 vCPUs (AMD EPYC).", "rev-vdW-DF2 single point on a slab in our DFT code, with a search for lower electronic states, 3 runs (66 to 90 atoms): 27 to 620 s each on 16 vCPUs (AMD EPYC, Intel Xeon).", "r²SCAN+rVV10 single point on a slab in our DFT code, with a search for lower electronic states, 2 runs (66 to 90 atoms): 163 to 185 s each on 16 vCPUs (AMD EPYC).", "optB88-vdW single point on a slab in our DFT code, with a search for lower electronic states, 2 runs (66 to 90 atoms): 40 to 61 s each on 16 vCPUs (AMD EPYC).", "RPBE single point on a slab in our DFT code, with a search for lower electronic states, 2 runs (66 to 90 atoms): 35 to 123 s each on 16 vCPUs (AMD EPYC, Intel Xeon).", "searches for saddles and their ends with a learned potential, and not DFT (90 atoms): 34 s on one shared H100.", "rev-vdW-DF2 force constants of an adsorbate by finite differences in our DFT code, 4 runs (90 atoms): 571 to 1,890 s each on 16 vCPUs (AMD EPYC, Intel Xeon)."]}